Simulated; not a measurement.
{"material": "amorphous SiO₂/largely crystalline HfO₂ with an oxide layer of 50% Dy and 50% Lu", "family": "dipole layers between amorphous silica and largely crystalline hafnia", "design": {"dopant": "Lu", "codopant": "Dy", "share": 50}, "added_cations_1e14_per_cm2": {"Dy": 3.63, "Lu": 3.63}, "method": "Learned potentials made this structure. NEP89 quenched the two films, and PET-MAD relaxed them, and then, with every mass set to 25 u, melted the middle of the stack at 5000 K, held it at 3200 K for 4.5 ps, cooled it to 1400 K in 9 ps and then to 100 K, and relaxed it. r²SCAN in our DFT code at 500 eV (PAW, Γ point, dipole correction) then relaxed it for up to 12 steps, towards 0.12 eV/Å. Atoms tagged 0 stayed where the potentials put them, and those tagged 2 moved as one body. The undoped stacks' and crystalline oxides' values were calculated beforehand in our DFT code, with the same PAW files. A threshold shift is the vacuum step of a blank, which is the same stack with a layer of HfO₂, less this stack's. The learned potential is poor for open 4f shells, so it melted Y in place of Dy, and only the DFT relaxation tells the two apart. There Dy is trivalent, with its 4f electrons held in the core, so their levels are left out of the gap.", "check_against_measurements": "This method missed its check: for six elements, differences between mean shifts were 0.32 V off, where 0.25 was allowed and predicting no change gives 0.44. That supports a large change's direction, and not its size. The other quantities are unchecked. Measured with Dy alone, in other stacks: about −0.25 V from a 1 nm cap, of which an unknown share reached the interface (Van Elshocht et al., Journal of Vacuum Science and Technology B 27, 209, 2009). No measured shift was compared for Lu.", "limits": "There is no silicon channel, gate metal or fixed charge, and the layer was put at the interface by hand. The potentials have no explicit long-range electrostatics. PET-MAD's energies favour large dipoles more than r²SCAN's do, so it probably exaggerates differences between layers. The slab's free faces can set its gap. The melt's height is fixed by an assumed volume for each oxide, which the added thickness mostly repeats.", "note": "This is one small glass. Its step scatters from glass to glass by 0.6 to 1.2 V, depending on the layer, so only the mean of many is a prediction. A state's shares are as our DFT code divides it among the atoms, and another division would give other shares.", "caution": "Some of these results are doubtful; see the notes after them.", "zero_of_the_shifts": "The blank only adds HfO₂ to HfO₂, which should shift nothing, yet its vacuum step lies 0.26 ± 0.05 V from that of the stack with no layer, for an unknown cause. So the zero of these shifts is unsure by about that much, and those from the blank were mostly more negative than the measured ones.", "threshold_shift_of_all_cells_V": {"mean": -0.386, "standard_error": 0.072, "cells": 128, "mean_from_the_stack_with_no_layer": -0.121}, "r2SCAN": {"vacuum_step_hafnia_less_silica_eV": -1.595, "slab_gap_eV": 4.075, "highest_filled_state_shares": {"O": 0.91, "Si": 0.02, "Hf": 0.02, "Dy": 0.0, "Lu": 0.05}, "lowest_empty_state_shares": {"O": 0.5, "Si": 0.01, "Hf": 0.4, "Dy": 0.01, "Lu": 0.07}, "threshold_shift_V": 0.3, "largest_force_left_eV_per_angstrom": 0.089, "dopants": {"Dy": {"effective_coordination_number": 5.53, "oxygen_bond_angstrom": 2.284, "share_of_its_oxygens_on_Si": 0.52, "share_of_its_oxygens_on_Hf": 0.62}, "Lu": {"effective_coordination_number": 4.48, "oxygen_bond_angstrom": 2.154, "share_of_its_oxygens_on_Si": 0.45, "share_of_its_oxygens_on_Hf": 0.6}}, "Si_O_Si_bridges": 40, "oxygens_on_one_Si": 16, "O_O_bonds": 0}, "structure_from_the_learned_potentials": {"cell_angstrom": [10.5, 10.5, 29.0], "elements": "O O Si O O O O Si O O O Si O O O Si O Si Si O O O O O O O Si O Si Si O O O Si O O Si O Si O Si O O O O Si O O Si O Si O O O O Si O O Si O O Si Si O O Si Si O Si Si O O O O Hf O O O O O O O O O Hf Hf O Hf Hf O O Hf O Hf O O O Hf O Hf Hf O O O O O O Hf Hf O O O Hf Hf O O Hf O Hf O O Hf O O O Hf O O O O Hf Hf O Hf O O O Hf O O O O Hf Hf Dy O Dy O Dy Dy O Lu Lu Lu O O O Lu O O O O O O", "tags": "10001001100001100100101100100110101011111001100111110011100001001111001122121112221222121112211211212121222122111212121122221221111222112111212111111111111111111111", "positions_angstrom": [[6.013, 0.222, 12.003], [10.329, 9.98, 5.572], [3.38, 1.358, 6.276], [6.757, 5.049, 8.469], [0.726, 9.512, 10.127], [6.169, 8.656, 5.772], [4.841, 9.188, 7.954], [4.766, 8.593, 9.484], [4.952, 6.415, 13.046], [3.032, 5.545, 5.347], [8.821, 7.913, 5.648], [7.364, 7.682, 6.316], [7.902, 3.769, 6.5], [6.308, 8.777, 9.991], [10.14, 0.678, 15.099], [0.332, 0.782, 6.391], [10.494, 8.426, 7.681], [3.664, 2.401, 9.28], [10.331, 9.633, 8.77], [9.469, 2.91, 8.496], [10.162, 3.528, 11.001], [4.723, 3.605, 9.096], [5.604, 4.89, 11.114], [4.511, 1.462, 10.251], [10.488, 4.592, 6.792], [1.016, 7.548, 5.382], [8.965, 2.724, 10.05], [3.54, 8.05, 6.01], [9.413, 3.357, 6.936], [7.69, 8.478, 14.762], [1.929, 4.886, 11.765], [0.295, 0.471, 7.994], [8.883, 1.278, 10.67], [10.304, 8.426, 6.05], [4.092, 7.171, 9.75], [1.853, 0.997, 5.955], [0.442, 9.442, 11.721], [8.212, 7.208, 10.558], [3.538, 0.002, 13.937], [7.162, 4.802, 13.29], [0.753, 1.046, 14.008], [9.912, 2.078, 6.068], [6.963, 6.157, 6.012], [7.453, 3.361, 10.204], [0.936, 4.934, 9.302], [3.625, 4.202, 6.113], [1.872, 6.428, 7.513], [1.352, 8.275, 12.364], [7.72, 8.299, 9.418], [3.975, 9.478, 10.64], [6.122, 4.206, 9.734], [0.428, 0.336, 12.536], [3.558, 1.579, 7.882], [3.666, 2.724, 5.424], [4.59, 3.903, 13.504], [4.572, 0.34, 11.372], [2.069, 0.251, 14.569], [4.324, 0.111, 5.808], [2.386, 6.914, 6.029], [5.187, 4.408, 6.481], [7.48, 7.823, 7.915], [8.605, 7.475, 12.116], [4.714, 9.126, 6.353], [2.556, 3.998, 7.337], [9.378, 8.969, 12.04], [1.232, 3.996, 10.586], [5.664, 4.947, 12.763], [2.25, 2.831, 10.012], [6.7, 4.818, 6.858], [1.29, 4.928, 7.749], [9.608, 6.373, 12.73], [8.795, 9.502, 9.286], [6.533, 5.65, 23.588], [1.283, 8.404, 21.828], [10.041, 4.635, 16.822], [1.275, 5.676, 21.636], [4.66, 0.563, 14.896], [9.367, 3.25, 15.645], [6.614, 4.392, 19.971], [4.787, 8.406, 21.816], [4.785, 0.431, 21.631], [6.533, 0.4, 23.584], [8.226, 4.354, 17.846], [3.03, 5.651, 23.582], [10.036, 9.524, 22.125], [8.281, 1.687, 23.221], [0.258, 5.341, 15.076], [8.282, 6.936, 23.218], [1.149, 0.651, 19.554], [4.62, 9.969, 17.899], [10.052, 9.599, 19.991], [4.783, 1.689, 23.215], [4.782, 3.154, 21.826], [2.972, 8.757, 18.14], [3.07, 4.765, 19.798], [10.033, 8.089, 23.653], [4.958, 4.606, 17.912], [4.751, 0.693, 19.456], [6.531, 8.091, 23.64], [5.048, 5.785, 19.519], [4.783, 6.941, 23.21], [8.006, 1.466, 17.586], [6.531, 2.841, 23.649], [1.256, 4.333, 17.859], [1.279, 3.152, 21.825], [10.03, 5.647, 23.588], [8.289, 8.401, 21.828], [8.334, 1.448, 15.525], [10.028, 4.271, 22.118], [10.029, 2.839, 23.646], [1.278, 9.965, 17.894], [8.293, 9.428, 18.014], [8.28, 0.479, 19.394], [3.029, 4.272, 22.118], [9.985, 1.626, 19.429], [3.036, 8.09, 23.639], [3.249, 3.443, 17.965], [10.036, 0.398, 23.597], [8.309, 5.512, 19.484], [6.862, 6.835, 19.169], [3.03, 2.84, 23.645], [3.036, 9.523, 22.114], [8.288, 0.425, 21.64], [4.784, 5.676, 21.633], [6.319, 7.952, 15.586], [1.281, 1.687, 23.217], [3.037, 0.399, 23.582], [4.787, 2.092, 17.742], [3.04, 9.856, 19.998], [6.416, 9.77, 19.937], [6.656, 2.997, 18.007], [6.533, 4.272, 22.12], [8.279, 3.148, 21.825], [1.28, 6.938, 23.217], [6.551, 1.745, 19.62], [10.061, 4.614, 20.083], [8.28, 5.675, 21.636], [1.199, 5.625, 19.481], [2.581, 6.499, 14.084], [3.248, 7.984, 16.311], [1.278, 0.429, 21.636], [1.543, 7.455, 18.897], [6.539, 9.524, 22.114], [4.328, 7.492, 14.771], [3.15, 7.05, 11.709], [6.728, 2.827, 15.957], [2.319, 4.294, 14.015], [4.374, 7.444, 18.806], [6.302, 8.573, 17.986], [9.164, 4.008, 13.476], [9.807, 6.353, 18.195], [10.166, 8.536, 18.117], [8.002, 0.375, 12.352], [0.43, 7.254, 14.187], [8.198, 2.066, 13.558], [3.079, 3.453, 15.963], [9.156, 7.96, 15.302], [4.881, 2.551, 15.204], [3.86, 8.928, 13.578], [2.763, 1.903, 19.243], [0.895, 2.64, 13.708], [7.661, 10.111, 14.675], [7.466, 7.916, 13.198], [3.467, 0.749, 12.495]]}, "structure_after_r2SCAN": {"cell_angstrom": [10.5, 10.5, 29.0], "elements": "O O Si O O O O Si O O O Si O O O Si O Si Si O O O O O O O Si O Si Si O O O Si O O Si O Si O Si O O O O Si O O Si O Si O O O O Si O O Si O O Si Si O O Si Si O Si Si O O O O Hf O O O O O O O O O Hf Hf O Hf Hf O O Hf O Hf O O O Hf O Hf Hf O O O O O O Hf Hf O O O Hf Hf O O Hf O Hf O O Hf O O O Hf O O O O Hf Hf O Hf O O O Hf O O O O Hf Hf Dy O Dy O Dy Dy O Lu Lu Lu O O O Lu O O O O O O", "tags": "10001001100001100100101100100110101011111001100111110011100001001111001122121112221222121112211211212121222122111212121122221221111222112111212111111111111111111111", "positions_angstrom": [[6.168, 0.184, 11.886], [10.329, 9.98, 5.572], [3.38, 1.358, 6.276], [6.757, 5.049, 8.469], [0.829, 9.44, 10.033], [6.169, 8.656, 5.772], [4.841, 9.188, 7.954], [4.814, 8.561, 9.463], [5.202, 6.237, 13.054], [3.032, 5.545, 5.347], [8.821, 7.913, 5.648], [7.364, 7.682, 6.316], [7.902, 3.769, 6.5], [6.354, 8.661, 10.015], [10.386, 0.492, 15.01], [0.332, 0.782, 6.391], [10.494, 8.426, 7.681], [3.691, 2.379, 9.275], [10.331, 9.633, 8.77], [9.469, 2.91, 8.496], [10.2, 3.464, 10.994], [4.723, 3.605, 9.096], [5.664, 4.863, 11.071], [4.576, 1.489, 10.256], [10.488, 4.592, 6.792], [1.016, 7.548, 5.382], [8.986, 2.681, 10.025], [3.54, 8.05, 6.01], [9.413, 3.357, 6.936], [7.938, 8.304, 14.648], [2.022, 4.774, 11.719], [0.295, 0.471, 7.994], [8.986, 1.212, 10.574], [10.304, 8.426, 6.05], [4.154, 7.132, 9.691], [1.853, 0.997, 5.955], [0.652, 9.263, 11.62], [8.32, 7.084, 10.477], [3.736, -0.253, 13.856], [7.394, 4.605, 13.128], [0.996, 0.84, 13.909], [9.912, 2.078, 6.068], [6.963, 6.157, 6.012], [7.463, 3.281, 10.164], [0.943, 4.902, 9.303], [3.625, 4.202, 6.113], [1.872, 6.428, 7.513], [1.57, 8.072, 12.196], [7.766, 8.22, 9.421], [4.055, 9.5, 10.575], [6.151, 4.157, 9.698], [0.66, 0.144, 12.441], [3.558, 1.579, 7.882], [3.666, 2.724, 5.424], [4.809, 3.705, 13.392], [4.702, 0.317, 11.314], [2.264, -0.032, 14.481], [4.324, 0.111, 5.808], [2.386, 6.914, 6.029], [5.187, 4.408, 6.481], [7.48, 7.823, 7.915], [8.811, 7.294, 12.012], [4.714, 9.126, 6.353], [2.556, 3.998, 7.337], [9.601, 8.775, 11.971], [1.264, 3.93, 10.552], [5.873, 4.774, 12.705], [2.252, 2.758, 9.974], [6.7, 4.818, 6.858], [1.29, 4.928, 7.749], [9.823, 6.193, 12.59], [8.819, 9.451, 9.347], [6.794, 5.486, 23.31], [1.544, 8.24, 21.55], [10.284, 4.453, 16.605], [1.535, 5.512, 21.358], [4.871, 0.186, 14.869], [9.615, 3.059, 15.452], [6.874, 4.222, 19.69], [5.048, 8.242, 21.538], [5.046, 0.267, 21.353], [6.794, 0.236, 23.306], [8.447, 4.227, 17.57], [3.291, 5.487, 23.304], [10.296, 9.36, 21.847], [8.542, 1.523, 22.943], [0.494, 5.144, 14.862], [8.543, 6.772, 22.94], [1.392, 0.474, 19.281], [4.875, 9.801, 17.67], [10.304, 9.434, 19.702], [5.044, 1.525, 22.937], [5.042, 2.99, 21.548], [3.211, 8.602, 17.908], [3.324, 4.604, 19.542], [10.294, 7.925, 23.375], [5.192, 4.442, 17.64], [4.994, 0.543, 19.198], [6.792, 7.927, 23.362], [5.298, 5.614, 19.246], [5.043, 6.777, 22.932], [8.285, 1.361, 17.39], [6.791, 2.677, 23.371], [1.524, 4.175, 17.607], [1.54, 2.988, 21.547], [10.291, 5.483, 23.31], [8.55, 8.237, 21.55], [8.58, 1.272, 15.348], [10.289, 4.107, 21.84], [10.29, 2.675, 23.368], [1.527, 9.808, 17.618], [8.539, 9.303, 17.737], [8.546, 0.324, 19.147], [3.29, 4.108, 21.84], [10.251, 1.476, 19.188], [3.297, 7.926, 23.361], [3.491, 3.267, 17.74], [10.297, 0.234, 23.319], [8.559, 5.369, 19.21], [7.098, 6.678, 18.957], [3.291, 2.676, 23.367], [3.297, 9.359, 21.836], [8.549, 0.261, 21.362], [5.045, 5.512, 21.355], [6.571, 7.785, 15.471], [1.542, 1.523, 22.939], [3.298, 0.235, 23.304], [5.041, 1.923, 17.511], [3.285, 9.688, 19.742], [6.691, 9.602, 19.689], [6.899, 2.844, 17.773], [6.794, 4.108, 21.842], [8.54, 2.983, 21.547], [1.54, 6.774, 22.939], [6.794, 1.58, 19.382], [10.311, 4.458, 19.803], [8.541, 5.511, 21.358], [1.454, 5.472, 19.219], [2.813, 6.312, 13.97], [3.363, 7.862, 16.07], [1.539, 0.265, 21.358], [1.775, 7.3, 18.637], [6.8, 9.36, 21.836], [4.572, 7.365, 14.642], [3.359, 6.808, 11.662], [6.943, 2.622, 15.722], [2.55, 4.096, 13.899], [4.616, 7.257, 18.509], [6.557, 8.414, 17.786], [9.404, 3.829, 13.316], [10.06, 6.194, 17.93], [10.404, 8.384, 17.753], [8.169, 0.19, 12.21], [0.684, 7.076, 14.025], [8.444, 1.875, 13.394], [3.306, 3.178, 15.76], [9.413, 7.799, 15.208], [5.09, 2.227, 15.02], [4.051, 8.712, 13.35], [3.023, 1.726, 19.014], [1.159, 2.422, 13.59], [7.903, 9.926, 14.513], [7.687, 7.717, 13.108], [3.692, 0.699, 12.536]]}, "notes_on_the_results": {"known_limit": "Where our DFT code holds a lanthanide's 4f shell in the core, it uses pslibrary's PAW files with an added f projector. That projector was set by agreement with VASP, so a repeat in VASP isn't wholly independent. "}, "run_times": ["melt and quench of 2 cells with the learned potential PET-MAD, 64 runs (164 atoms): 3,044 to 5,144 s each on 4 vCPUs (AMD EPYC).", "r²SCAN relaxation in our DFT code, 128 runs (164 atoms): 127 to 1,263 s each on 16 vCPUs (AMD EPYC, Intel Xeon).", "HSE06 single point in our DFT code, 4 runs (164 atoms): 567 to 900 s each on 16 vCPUs (AMD EPYC)."]}